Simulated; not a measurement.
{"formula": "RbNF6", "space_group": "R-3", "property": "lattice thermal conductivity", "of": {"temperature_K": 600}, "method": {"name": "the phonons' Boltzmann equation with three-phonon, four-phonon and isotope scattering, and wave-like tunnelling between branches, on forces from r²SCAN", "program": "The DFT code, phono3py 4.13 and FourPhonon 1.3, with our own scripts for the force constants", "known_error": "In our tests near 300 K, some in PBEsol, crystals that were too anharmonic for this method or had imaginary modes came out at 0.3 to 4 times the measured value."}, "notes": ["The crystal is taken as perfectly ordered, and any mixing of its elements on one kind of site, as in a solid solution, would usually lower the conductivity, and greatly if their masses differ widely.", "Wavevectors q are in the reciprocal axes of the conventional cell.", "The remaining notes are on the crystal's structure and ground state.", "The gap of a halide in r²SCAN is typically 25 to 35% too narrow, by our tests."], "caution": "Some of these results are doubtful; see the notes after them.", "structure": {"cell": {"a": 7.214, "c": 7.187}, "sites": [["Rb", "3a", 0, 0, 0], ["N", "3b", 0, 0, 0.5], ["F", "18f", 0.0481, 0.1958, 0.6258]], "relaxed_in": "r²SCAN", "starting_structure": "a calculated one, made by putting other elements into a structure from the Materials Project or the Crystallography Open Database and relaxing it with the learned potential PET-OMat"}, "values": {"conductivity_W_per_m_K": null}, "ground_state": {"method": "r²SCAN", "program": "dft", "energy_above_hull_meV_per_atom": 256, "magnetic_order": "none"}, "notes_on_the_results": {"notes": ["The conductivity isn't settled, since at 600 K the calculated widths of its phonons are on average 57.7% of their frequencies, counting none as over 100%, and we trust this perturbation theory only up to 8%. Without four-phonon scattering, whose calculated rates are unsure once they are so high, the mean width would be 23.0%. The fitted force constants give no imaginary phonon.", "The solution itself came to 1.45 W/(m K), as a mean over directions. That and the figures below may be far off, and count as no values. In our tests, crystals that were too anharmonic mostly came out at 0.4 to 0.9 times their measured conductivities, but CuI at 4 times. The force constants were fitted to the forces in 170 randomly displaced supercells, with Born charges found by perturbation theory with r²SCAN.", "By direction, the solution came to 1.33 W/(m K) in the plane of a and b, and 1.68 along c.", "The heat capacity is 2.87 MJ/(m³ K). In displacements as large as classical thermal motion's, the cubic forces are 25% of the harmonic ones. The strongest bonds set that figure, which says little of a loosely held atom. Over all the modes, most of which carry little heat, the phonons' widths are on average 57.7% of their frequencies, and would be 23.0% without four-phonon scattering. Four-phonon collisions make 54% of the scattering of those that carry the heat.", "Half of the heat is carried by phonons below 43 cm⁻¹, and nine tenths below 712, in a spectrum that reaches 784 and whose widest gap runs from 137 to 262. Half is carried by free paths of over 0.23 nm, in modes that hold 2.9% of the heat capacity. Half is carried by phonons that are faster than 2.0 km/s, and half by those that live longer than 0.11 ps. These medians follow whichever modes still carry the heat, so more scattering can raise them.", "By frequency, in steps of 100 cm⁻¹ from zero, the shares of the heat are 71, 3, 3, 7, 2, 0, 3 and 12%. By branch, counted from the lowest at each wavevector, the first 6 carry 25, 19, 18, 3, 2 and 1%, and the other 18 together 32%.", "These are the 8 modes with the largest shares of the heat on this mesh of 1,029 wavevectors, each with its number of equivalent wavevectors, its frequency, speed and lifetime, and their joint share: branch 3 at q = (0, 1/7, 1/7), ×6, 29 cm⁻¹, 3.5 km/s, 0.56 ps, 2.9%; branch 2 at q = (1/7, 0, 0), ×6, 13 cm⁻¹, 1.8 km/s, 1.6 ps, 2.7%; branch 3 at q = (1/7, 0, 0), ×6, 24 cm⁻¹, 3.0 km/s, 0.52 ps, 2.4%; branch 3 at q = (1/7, 0, 1/7), ×6, 32 cm⁻¹, 3.0 km/s, 0.47 ps, 1.8%; branch 3 at q = (0, 0, 1/7), ×2, 27 cm⁻¹, 3.9 km/s, 0.62 ps, 1.5%; branch 2 at q = (0, 1/7, 1/7), ×6, 20 cm⁻¹, 2.4 km/s, 0.48 ps, 1.2%; branch 2 at q = (1/7, 0, 1/7), ×6, 22 cm⁻¹, 2.2 km/s, 0.56 ps, 1.1%; branch 1 at q = (0, 1/7, 1/7), ×6, 18 cm⁻¹, 2.0 km/s, 0.49 ps, 0.8%. The modes nearest Γ also stand for the longer waves that the mesh misses, so their shares, and those of the lowest frequencies, depend on the mesh. The four-phonon rates are sampled at random, so the lifetime and share of a mode that is scattered mostly that way can be far off.", "It would be 10% higher without four-phonon scattering, the same with one isotope of each element, and the same by relaxation times, which treat every collision as resisting the flow. Tunnelling between modes gives 94% of it, or 1.4 W/(m K), which is left out of the shares of the heat above. In grains of 100 nm, whose walls scatter every phonon, it is 1.45 W/(m K), or 100% as much. That includes 1.4 W/(m K) of tunnelling, which was calculated again with the walls' scattering added to the modes' widths. Of the heat in those grains, tunnelling aside, half is carried below 44 cm⁻¹ and nine tenths below 712, and the lowest three branches carry 62%. With tunnelling, the conductivity within such a grain is 1.33 W/(m K) along a, 1.33 along b and 1.68 along c. Tunnelling isn't calculated again for the mean values without four-phonon scattering and with one isotope of each element, but is held at 1.4 W/(m K).", "By the fitted force constants, the lowest optical mode at Γ is 74 cm⁻¹, moving the atoms mostly perpendicular to c, with 59% of its kinetic energy on Rb and 39% on F; and the lowest mode of the waves that double the cell, at q = (0, 1/2, 1), is 7 cm⁻¹, moving the atoms mostly along c, with 53% of its kinetic energy on F and 41% on Rb. Under 40 cm⁻¹ the fit can be off by tens of cm⁻¹, and can hide a weak instability. A mode can be low because its atoms are heavy, so these shares needn't show which atom is held most loosely.", "At 600 K its phonons are strongly damped. Heat then also shifts their frequencies, which is left out, and can change the value by a third or more.", "In its harmonic spectrum, by frozen waves, a mode at Γ or on the zone's boundary is too soft, beside the calculation's noise, to be sure of its frequency or that it's real."]}, "run_times": {"this_property": ["Drawing of randomly displaced supercells: 1 s on 4 vCPUs (Intel Xeon).", "r²SCAN single point, 174 runs: from 7 s (24 atoms, 2×2×2 k-mesh) to 40 s (40 atoms, 12 k-points) on 4 vCPUs (Intel Xeon), summing to 54 min.", "r²SCAN DFPT permittivity and Born charges with their ground state (8 atoms, 160 k-points, further k-points of its own for the field's response): 9 s on 16 vCPUs (Intel Xeon).", "phono3py and FourPhonon, phonon Boltzmann transport with three-phonon scattering and randomly sampled four-phonon processes, after a fit of force constants to given forces (8 atoms, 1,029 three-phonon q-points): 2.2 min on 16 vCPUs (AMD EPYC).", "Together these used 4.2 vCPU-hours."]}}